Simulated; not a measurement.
{"series": "on Si₀.₅Ge₀.₅(100)-(2×1), with one H on each dimer atom: a precursor of Zr binds at Si–H and loses NMe₂ as HNMe₂", "what_changes": "the rest of the precursor", "about": "These values are gathered from the members' own records, and the series may have further members that aren't given here. A pair of members is compared in the methods that have both. The methods disagree on it if two put it in opposite orders, each by more than any stated margin, and it's otherwise too close to tell if one is within that margin. Signs are counted likewise. A percentage is null where the mean size is within the margin. Agreement between methods doesn't show that they're right.", "quantities": [{"quantity": "the barrier from the lowest earlier minimum on the surface to the saddle, in eV", "methods_and_checks": ["Plane-wave PAW DFT on slabs in the DFT code, with no zero-point terms. A learned potential proposed the structures, r²SCAN+rVV10 converged them, and any other method is a single point on those. This sort of step hasn't been checked against measurements. Where 17 of our saddles' energies from the gas were set against experiments, mostly for small molecules on silicon and metals, r²SCAN+rVV10 was off by 0.38 eV on average (70% of their mean size), and too low in 16. On the same structures the error was 0.30 eV (55%) in rev-vdW-DF2, 0.28 eV (51%) in RPBE. RPBE has no dispersion term, so can put a state that dispersion binds, as it does a large adsorbed molecule, far too high. The methods' agreement is therefore also counted without it."], "members": [{"member": "Zr(NMe₂)₄", "note": "Its own record lists a doubt.", "r²SCAN+rVV10": 0.49, "HSE06-D3(BJ)": 0.49, "rev-vdW-DF2": 0.44, "RPBE": 0.5, "ωB97M-V": 0.76}, {"member": "ZrCp(NMe₂)₃", "note": "Its own record lists a doubt.", "r²SCAN+rVV10": 0.52, "HSE06-D3(BJ)": 0.5, "rev-vdW-DF2": 0.51, "RPBE": 0.73, "ωB97M-V": 0.74}], "agreement": {"margin": 0.03, "all methods but RPBE": {"on_each_member's_sign": {"agree": 2, "disagree": 0}, "on_each_pair's_order": {"agree": 0, "disagree": 0, "too_close_to_tell": 1}}, "all methods": {"on_each_member's_sign": {"agree": 2, "disagree": 0}, "on_each_pair's_order": {"agree": 0, "disagree": 0, "too_close_to_tell": 1}}, "HSE06-D3(BJ) against r²SCAN+rVV10": {"on_each_member's_sign": {"agree": 2, "disagree": 0}, "on_each_pair's_order": {"agree": 0, "disagree": 0, "too_close_to_tell": 1}, "mean_difference": -0.01, "mean_absolute_difference_as_percent_of_the_mean_size": 2.0, "mean_absolute_difference_in_changes_between_members_as_percent_of_their_mean_size": 66.7}, "rev-vdW-DF2 against r²SCAN+rVV10": {"on_each_member's_sign": {"agree": 2, "disagree": 0}, "on_each_pair's_order": {"agree": 0, "disagree": 0, "too_close_to_tell": 1}, "mean_difference": -0.03, "mean_absolute_difference_as_percent_of_the_mean_size": 5.9, "mean_absolute_difference_in_changes_between_members_as_percent_of_their_mean_size": 133.3}, "ωB97M-V against r²SCAN+rVV10": {"on_each_member's_sign": {"agree": 2, "disagree": 0}, "on_each_pair's_order": {"agree": 0, "disagree": 0, "too_close_to_tell": 1}, "mean_difference": 0.245, "mean_absolute_difference_as_percent_of_the_mean_size": 48.5, "mean_absolute_difference_in_changes_between_members_as_percent_of_their_mean_size": 166.7}, "RPBE against r²SCAN+rVV10": {"on_each_member's_sign": {"agree": 2, "disagree": 0}, "on_each_pair's_order": {"agree": 0, "disagree": 0, "too_close_to_tell": 1}, "mean_difference": 0.11, "mean_absolute_difference_as_percent_of_the_mean_size": 21.8, "mean_absolute_difference_in_changes_between_members_as_percent_of_their_mean_size": 666.7}}}, {"quantity": "the largest rise on the whole way from the reactants to the products, any desorption included, in eV", "methods_and_checks": ["Plane-wave PAW DFT on slabs in the DFT code, with no zero-point terms. A learned potential proposed the structures, r²SCAN+rVV10 converged them, and any other method is a single point on those. This sort of step hasn't been checked against measurements. Where 17 of our saddles' energies from the gas were set against experiments, mostly for small molecules on silicon and metals, r²SCAN+rVV10 was off by 0.38 eV on average (70% of their mean size), and too low in 16. On the same structures the error was 0.30 eV (55%) in rev-vdW-DF2, 0.28 eV (51%) in RPBE. RPBE has no dispersion term, so can put a state that dispersion binds, as it does a large adsorbed molecule, far too high. The methods' agreement is therefore also counted without it."], "members": [{"member": "Zr(NMe₂)₄", "note": "Its own record lists a doubt.", "r²SCAN+rVV10": 0.49, "HSE06-D3(BJ)": 0.49, "rev-vdW-DF2": 0.44, "RPBE": 1.08, "ωB97M-V": 0.76}, {"member": "ZrCp(NMe₂)₃", "note": "Its own record lists a doubt.", "r²SCAN+rVV10": 0.52, "HSE06-D3(BJ)": 0.5, "rev-vdW-DF2": 0.51, "RPBE": 1.25, "ωB97M-V": 0.74}], "agreement": {"margin": 0.03, "all methods but RPBE": {"on_each_member's_sign": {"agree": 2, "disagree": 0}, "on_each_pair's_order": {"agree": 0, "disagree": 0, "too_close_to_tell": 1}}, "all methods": {"on_each_member's_sign": {"agree": 2, "disagree": 0}, "on_each_pair's_order": {"agree": 0, "disagree": 0, "too_close_to_tell": 1}}, "HSE06-D3(BJ) against r²SCAN+rVV10": {"on_each_member's_sign": {"agree": 2, "disagree": 0}, "on_each_pair's_order": {"agree": 0, "disagree": 0, "too_close_to_tell": 1}, "mean_difference": -0.01, "mean_absolute_difference_as_percent_of_the_mean_size": 2.0, "mean_absolute_difference_in_changes_between_members_as_percent_of_their_mean_size": 66.7}, "rev-vdW-DF2 against r²SCAN+rVV10": {"on_each_member's_sign": {"agree": 2, "disagree": 0}, "on_each_pair's_order": {"agree": 0, "disagree": 0, "too_close_to_tell": 1}, "mean_difference": -0.03, "mean_absolute_difference_as_percent_of_the_mean_size": 5.9, "mean_absolute_difference_in_changes_between_members_as_percent_of_their_mean_size": 133.3}, "ωB97M-V against r²SCAN+rVV10": {"on_each_member's_sign": {"agree": 2, "disagree": 0}, "on_each_pair's_order": {"agree": 0, "disagree": 0, "too_close_to_tell": 1}, "mean_difference": 0.245, "mean_absolute_difference_as_percent_of_the_mean_size": 48.5, "mean_absolute_difference_in_changes_between_members_as_percent_of_their_mean_size": 166.7}, "RPBE against r²SCAN+rVV10": {"on_each_member's_sign": {"agree": 2, "disagree": 0}, "on_each_pair's_order": {"agree": 0, "disagree": 0, "too_close_to_tell": 1}, "mean_difference": 0.66, "mean_absolute_difference_as_percent_of_the_mean_size": 130.7, "mean_absolute_difference_in_changes_between_members_as_percent_of_their_mean_size": 466.7}}}, {"quantity": "the saddle's energy from the gas, in eV", "methods_and_checks": ["Plane-wave PAW DFT on slabs in the DFT code, with no zero-point terms. A learned potential proposed the structures, r²SCAN+rVV10 converged them, and any other method is a single point on those. This sort of step hasn't been checked against measurements. Where 17 of our saddles' energies from the gas were set against experiments, mostly for small molecules on silicon and metals, r²SCAN+rVV10 was off by 0.38 eV on average (70% of their mean size), and too low in 16. On the same structures the error was 0.30 eV (55%) in rev-vdW-DF2, 0.28 eV (51%) in RPBE. RPBE has no dispersion term, so can put a state that dispersion binds, as it does a large adsorbed molecule, far too high. The methods' agreement is therefore also counted without it."], "members": [{"member": "Zr(NMe₂)₄", "note": "Its own record lists a doubt.", "r²SCAN+rVV10": -0.2, "HSE06-D3(BJ)": -0.34, "rev-vdW-DF2": -0.18, "RPBE": 1.04, "ωB97M-V": -0.06}, {"member": "ZrCp(NMe₂)₃", "note": "Its own record lists a doubt.", "r²SCAN+rVV10": -0.15, "HSE06-D3(BJ)": -0.31, "rev-vdW-DF2": -0.11, "RPBE": 1.23, "ωB97M-V": -0.05}], "agreement": {"margin": 0.03, "all methods but RPBE": {"on_each_member's_sign": {"agree": 2, "disagree": 0}, "on_each_pair's_order": {"agree": 0, "disagree": 0, "too_close_to_tell": 1}}, "all methods": {"on_each_member's_sign": {"agree": 0, "disagree": 2}, "on_each_pair's_order": {"agree": 0, "disagree": 0, "too_close_to_tell": 1}}, "HSE06-D3(BJ) against r²SCAN+rVV10": {"on_each_member's_sign": {"agree": 2, "disagree": 0}, "on_each_pair's_order": {"agree": 0, "disagree": 0, "too_close_to_tell": 1}, "mean_difference": -0.15, "mean_absolute_difference_as_percent_of_the_mean_size": 85.7, "mean_absolute_difference_in_changes_between_members_as_percent_of_their_mean_size": 40.0}, "rev-vdW-DF2 against r²SCAN+rVV10": {"on_each_member's_sign": {"agree": 2, "disagree": 0}, "on_each_pair's_order": {"agree": 1, "disagree": 0}, "mean_difference": 0.03, "mean_absolute_difference_as_percent_of_the_mean_size": 17.1, "mean_absolute_difference_in_changes_between_members_as_percent_of_their_mean_size": 40.0}, "ωB97M-V against r²SCAN+rVV10": {"on_each_member's_sign": {"agree": 2, "disagree": 0}, "on_each_pair's_order": {"agree": 0, "disagree": 0, "too_close_to_tell": 1}, "mean_difference": 0.12, "mean_absolute_difference_as_percent_of_the_mean_size": 68.6, "mean_absolute_difference_in_changes_between_members_as_percent_of_their_mean_size": 80.0}, "RPBE against r²SCAN+rVV10": {"on_each_member's_sign": {"agree": 0, "disagree": 2}, "on_each_pair's_order": {"agree": 1, "disagree": 0}, "mean_difference": 1.31, "mean_absolute_difference_as_percent_of_the_mean_size": 748.6, "mean_absolute_difference_in_changes_between_members_as_percent_of_their_mean_size": 280.0}}}, {"quantity": "the adsorption energy, in eV", "methods_and_checks": ["Plane-wave PAW DFT on slabs in the DFT code, with no zero-point terms. A learned potential proposed the structures, r²SCAN+rVV10 converged them, and any other method is a single point on those. This sort of step hasn't been checked against measurements. Where 17 of our saddles' energies from the gas were set against experiments, mostly for small molecules on silicon and metals, r²SCAN+rVV10 was off by 0.38 eV on average (70% of their mean size), and too low in 16. On the same structures the error was 0.30 eV (55%) in rev-vdW-DF2, 0.28 eV (51%) in RPBE. RPBE has no dispersion term, so can put a state that dispersion binds, as it does a large adsorbed molecule, far too high. The methods' agreement is therefore also counted without it."], "members": [{"member": "Zr(NMe₂)₄", "note": "Its own record lists a doubt.", "r²SCAN+rVV10": -0.69, "HSE06-D3(BJ)": -0.83, "rev-vdW-DF2": -0.62, "RPBE": 0.53, "ωB97M-V": -0.82}, {"member": "ZrCp(NMe₂)₃", "note": "Its own record lists a doubt.", "r²SCAN+rVV10": -0.67, "HSE06-D3(BJ)": -0.81, "rev-vdW-DF2": -0.62, "RPBE": 0.5, "ωB97M-V": -0.8}], "agreement": {"margin": 0.03, "all methods but RPBE": {"on_each_member's_sign": {"agree": 2, "disagree": 0}, "on_each_pair's_order": {"agree": 0, "disagree": 0, "too_close_to_tell": 1}}, "all methods": {"on_each_member's_sign": {"agree": 0, "disagree": 2}, "on_each_pair's_order": {"agree": 0, "disagree": 0, "too_close_to_tell": 1}}, "HSE06-D3(BJ) against r²SCAN+rVV10": {"on_each_member's_sign": {"agree": 2, "disagree": 0}, "on_each_pair's_order": {"agree": 0, "disagree": 0, "too_close_to_tell": 1}, "mean_difference": -0.14, "mean_absolute_difference_as_percent_of_the_mean_size": 20.6, "mean_absolute_difference_in_changes_between_members_as_percent_of_their_mean_size": null}, "rev-vdW-DF2 against r²SCAN+rVV10": {"on_each_member's_sign": {"agree": 2, "disagree": 0}, "on_each_pair's_order": {"agree": 0, "disagree": 0, "too_close_to_tell": 1}, "mean_difference": 0.06, "mean_absolute_difference_as_percent_of_the_mean_size": 8.8, "mean_absolute_difference_in_changes_between_members_as_percent_of_their_mean_size": null}, "ωB97M-V against r²SCAN+rVV10": {"on_each_member's_sign": {"agree": 2, "disagree": 0}, "on_each_pair's_order": {"agree": 0, "disagree": 0, "too_close_to_tell": 1}, "mean_difference": -0.13, "mean_absolute_difference_as_percent_of_the_mean_size": 19.1, "mean_absolute_difference_in_changes_between_members_as_percent_of_their_mean_size": null}, "RPBE against r²SCAN+rVV10": {"on_each_member's_sign": {"agree": 0, "disagree": 2}, "on_each_pair's_order": {"agree": 0, "disagree": 0, "too_close_to_tell": 1}, "mean_difference": 1.19, "mean_absolute_difference_as_percent_of_the_mean_size": 175.7, "mean_absolute_difference_in_changes_between_members_as_percent_of_their_mean_size": null}}}, {"quantity": "the reaction energy, in eV", "methods_and_checks": ["Plane-wave PAW DFT on slabs in the DFT code, with no zero-point terms. A learned potential proposed the structures, r²SCAN+rVV10 converged them, and any other method is a single point on those. This sort of step hasn't been checked against measurements. Where 17 of our saddles' energies from the gas were set against experiments, mostly for small molecules on silicon and metals, r²SCAN+rVV10 was off by 0.38 eV on average (70% of their mean size), and too low in 16. On the same structures the error was 0.30 eV (55%) in rev-vdW-DF2, 0.28 eV (51%) in RPBE. RPBE has no dispersion term, so can put a state that dispersion binds, as it does a large adsorbed molecule, far too high. The methods' agreement is therefore also counted without it."], "members": [{"member": "Zr(NMe₂)₄", "note": "Its own record lists a doubt.", "r²SCAN+rVV10": -0.26, "HSE06-D3(BJ)": -0.55, "rev-vdW-DF2": -0.24, "RPBE": 0.56, "ωB97M-V": -0.32}, {"member": "ZrCp(NMe₂)₃", "note": "Its own record lists a doubt.", "r²SCAN+rVV10": -0.28, "HSE06-D3(BJ)": -0.61, "rev-vdW-DF2": -0.25, "RPBE": 0.63, "ωB97M-V": -0.39}], "agreement": {"margin": 0.03, "all methods but RPBE": {"on_each_member's_sign": {"agree": 2, "disagree": 0}, "on_each_pair's_order": {"agree": 0, "disagree": 0, "too_close_to_tell": 1}}, "all methods": {"on_each_member's_sign": {"agree": 0, "disagree": 2}, "on_each_pair's_order": {"agree": 0, "disagree": 1}}, "HSE06-D3(BJ) against r²SCAN+rVV10": {"on_each_member's_sign": {"agree": 2, "disagree": 0}, "on_each_pair's_order": {"agree": 0, "disagree": 0, "too_close_to_tell": 1}, "mean_difference": -0.31, "mean_absolute_difference_as_percent_of_the_mean_size": 114.8, "mean_absolute_difference_in_changes_between_members_as_percent_of_their_mean_size": null}, "rev-vdW-DF2 against r²SCAN+rVV10": {"on_each_member's_sign": {"agree": 2, "disagree": 0}, "on_each_pair's_order": {"agree": 0, "disagree": 0, "too_close_to_tell": 1}, "mean_difference": 0.025, "mean_absolute_difference_as_percent_of_the_mean_size": 9.3, "mean_absolute_difference_in_changes_between_members_as_percent_of_their_mean_size": null}, "ωB97M-V against r²SCAN+rVV10": {"on_each_member's_sign": {"agree": 2, "disagree": 0}, "on_each_pair's_order": {"agree": 0, "disagree": 0, "too_close_to_tell": 1}, "mean_difference": -0.085, "mean_absolute_difference_as_percent_of_the_mean_size": 31.5, "mean_absolute_difference_in_changes_between_members_as_percent_of_their_mean_size": null}, "RPBE against r²SCAN+rVV10": {"on_each_member's_sign": {"agree": 0, "disagree": 2}, "on_each_pair's_order": {"agree": 0, "disagree": 0, "too_close_to_tell": 1}, "mean_difference": 0.865, "mean_absolute_difference_as_percent_of_the_mean_size": 320.4, "mean_absolute_difference_in_changes_between_members_as_percent_of_their_mean_size": null}}}]}